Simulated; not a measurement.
{"formula": "Na2DyMoO4(PO4)", "space_group": "Ibca", "property": "phonon spectrum", "method": {"name": "harmonic phonons by finite displacements in r²SCAN", "program": "Our DFT code for the forces and phonopy 4.13 for the interpolation, with our own scripts for the force constants and sums", "known_error": "In our tests of r²SCAN, 11 of 136 crystals with a measured structure had an imaginary mode, and in 7 crystals whose lowest mode was at 20i to 73i cm⁻¹, VASP's lay within 9 cm⁻¹ of it."}, "notes": ["The LO–TO splitting is from Born charges and ε∞ found by perturbation theory in our DFT code with r²SCAN.", "The zone's boundary is listed only where a wave doubles the cell.", "A negative frequency is an imaginary one.", "Wavevectors q are in the reciprocal axes of the conventional cell.", "Our tests of these vibrations against measurement had no crystal with a partly filled 4f shell in the core.", "The remaining notes are on the crystal's structure and ground state.", "Dy is calculated as trivalent, with its 4f electrons held in the core, so their moment and levels are left out. Its PAW file is pslibrary's, regenerated with an added f projector that was set by agreement with VASP.", "The gap in r²SCAN is usually too narrow, but the 4f levels that are left out, above all Pr's and Tb's, can really lie inside a wide gap, and make the real one narrower still."], "caution": "Some of these results are doubtful; see the notes after them.", "structure": {"cell": {"a": 6.883, "b": 12.072, "c": 17.924}, "sites": [["Na", "16f", 0.009, 0.0522, 0.1539], ["Dy", "8d", 0.25, 0.3208, 0], ["Mo", "8e", 0, 0.25, 0.3214], ["P", "8d", 0.25, 0.0681, 0], ["O", "16f", 0.0371, 0.1299, 0.768], ["O", "16f", 0.0749, 0.1474, 0.0075], ["O", "16f", 0.2093, 0.228, 0.3781], ["O", "16f", 0.2386, 0.0077, 0.5686]], "relaxed_in": "r²SCAN", "starting_structure": "a calculated one from the Materials Project"}, "values": {"has_imaginary_modes": null, "highest_frequency_cm-1": 1153, "optical_frequencies_at_gamma_cm-1": [31, 37, 42, 43, 45, 52, 54, 61, 64, 65, 66, 72, 76, 76, 80, 80, 81, 91, 93, 96, 97, 98, 100, 103, 106, 108, 110, 119, 122, 122, 127, 131, 132, 137, 138, 142, 142, 144, 163, 164, 165, 168, 168, 170, 171, 173, 173, 173, 177, 184, 187, 190, 190, 196, 199, 203, 204, 212, 214, 214, 217, 220, 229, 232, 234, 236, 236, 236, 239, 242, 243, 246, 259, 264, 271, 274, 275, 306, 306, 306, 311, 313, 316, 318, 322, 322, 327, 330, 336, 339, 339, 346, 357, 361, 363, 368, 369, 370, 371, 375, 379, 387, 395, 408, 415, 474, 481, 494, 518, 524, 533, 543, 547, 562, 569, 590, 601, 611, 625, 627, 643, 795, 798, 829, 832, 835, 835, 852, 866, 872, 882, 886, 924, 929, 929, 932, 932, 970, 974, 975, 977, 981, 992, 1017, 1029, 1053, 1054, 1066, 1081, 1083, 1084, 1085, 1147], "frequencies_at_zone_boundary_cm-1": {"q = (0, 0, 1)": [-10, -4, 24, 36, 42, 49, 50, 51, 57, 59, 59, 61, 69, 72, 76, 81, 86, 86, 87, 89, 89, 93, 99, 100, 103, 105, 106, 107, 111, 119, 121, 122, 122, 126, 127, 130, 130, 131, 135, 136, 141, 145, 148, 152, 157, 160, 161, 164, 166, 166, 171, 179, 183, 192, 195, 201, 205, 205, 206, 210, 211, 212, 219, 224, 228, 228, 234, 238, 239, 239, 242, 242, 245, 247, 253, 254, 262, 274, 275, 290, 306, 306, 310, 313, 314, 316, 318, 324, 327, 331, 331, 335, 337, 338, 350, 356, 358, 363, 367, 367, 371, 375, 379, 379, 387, 388, 408, 415, 472, 482, 495, 519, 524, 535, 543, 544, 562, 575, 590, 600, 611, 625, 631, 643, 794, 798, 829, 832, 849, 849, 852, 872, 879, 882, 908, 930, 930, 932, 932, 932, 970, 974, 975, 977, 980, 992, 1017, 1029, 1053, 1054, 1070, 1077, 1081, 1085, 1107, 1153], "q = (1/2, 1/2, 0)": [2, 2, 32, 32, 57, 57, 58, 58, 65, 65, 69, 69, 75, 75, 78, 78, 80, 80, 89, 89, 94, 94, 102, 102, 105, 105, 106, 106, 122, 122, 128, 128, 131, 131, 136, 136, 144, 144, 144, 144, 152, 152, 158, 158, 160, 160, 165, 165, 172, 172, 179, 179, 187, 187, 194, 194, 202, 202, 207, 207, 213, 213, 220, 220, 222, 222, 232, 232, 238, 238, 243, 243, 246, 246, 250, 250, 269, 269, 273, 273, 313, 313, 314, 314, 316, 316, 317, 317, 323, 323, 325, 325, 346, 346, 349, 349, 360, 360, 365, 365, 380, 380, 382, 382, 393, 393, 394, 394, 491, 491, 492, 492, 542, 542, 542, 542, 579, 579, 579, 579, 628, 628, 628, 628, 810, 810, 829, 829, 844, 844, 856, 856, 890, 890, 891, 891, 931, 931, 931, 931, 971, 971, 971, 971, 1027, 1027, 1028, 1028, 1065, 1065, 1068, 1068, 1099, 1099, 1102, 1102], "q = (1/2, 0, 1/2)": [24, 24, 28, 28, 36, 36, 58, 58, 61, 61, 72, 72, 77, 77, 78, 78, 82, 82, 85, 85, 87, 87, 95, 95, 112, 112, 117, 117, 123, 123, 126, 126, 131, 131, 136, 136, 142, 142, 144, 144, 150, 150, 155, 155, 162, 162, 167, 167, 171, 171, 183, 183, 192, 192, 193, 193, 201, 201, 207, 207, 214, 214, 219, 219, 227, 227, 230, 230, 238, 238, 243, 243, 245, 245, 254, 254, 263, 263, 273, 273, 310, 310, 313, 313, 316, 316, 320, 320, 322, 322, 326, 326, 345, 345, 350, 350, 363, 363, 363, 363, 379, 379, 383, 383, 392, 392, 395, 395, 483, 483, 502, 502, 542, 542, 543, 543, 578, 578, 580, 580, 620, 620, 635, 635, 817, 817, 818, 818, 854, 854, 862, 862, 867, 867, 903, 903, 929, 929, 932, 932, 971, 971, 971, 971, 1016, 1016, 1054, 1054, 1066, 1066, 1068, 1068, 1076, 1076, 1111, 1111], "q = (0, 1/2, 1/2)": [26, 26, 38, 38, 48, 48, 54, 54, 63, 63, 64, 64, 68, 68, 75, 75, 79, 79, 87, 87, 95, 95, 98, 98, 101, 101, 103, 103, 110, 110, 117, 117, 124, 124, 128, 128, 133, 133, 141, 141, 148, 148, 153, 153, 158, 158, 169, 169, 172, 172, 177, 177, 187, 187, 189, 189, 200, 200, 208, 208, 212, 212, 223, 223, 227, 227, 232, 232, 234, 234, 238, 238, 247, 247, 263, 263, 270, 270, 287, 287, 306, 306, 312, 312, 315, 315, 321, 321, 325, 325, 332, 332, 338, 338, 355, 355, 363, 363, 365, 365, 374, 374, 379, 379, 390, 390, 412, 412, 476, 476, 506, 506, 528, 528, 545, 545, 566, 566, 596, 596, 623, 623, 636, 636, 796, 796, 830, 830, 842, 842, 863, 863, 877, 877, 916, 916, 931, 931, 931, 931, 971, 971, 977, 977, 985, 985, 1024, 1024, 1054, 1054, 1071, 1071, 1088, 1088, 1136, 1136]}, "dispersion_cm-1": {"(ζ, 0, 0)": {"ζ = 0": [0, 0, 0, 31, 37, 42, 43, 52, 54, 57, 61, 64, 65, 66, 72, 76, 79, "…", 1081, 1084, 1084, 1085, 1147], "ζ = 1/2*": [13, 25, 26, 27, 38, 48, 53, 56, 61, 63, 68, 70, 75, 77, 78, "…", 1071, 1074, 1077, 1111, 1111], "ζ = 2/3": [-12, 22, 29, 38, 43, 49, 57, 58, 59, 63, 68, 71, 76, 78, 80, "…", 1074, 1080, 1081, 1093, 1131], "ζ = 1": [-10, -4, 24, 36, 42, 49, 50, 51, 57, 59, 59, 61, 69, 72, 76, 81, "…", 1077, 1081, 1085, 1107, 1153]}, "(0, ζ, 0)": {"ζ = 0": [0, 0, 0, 35, 37, 42, 43, 45, 52, 54, 61, 65, 66, 72, 76, 76, 80, "…", 1083, 1084, 1085, 1134, 1147], "ζ = 1/2*": [19, 30, 42, 43, 46, 47, 51, 52, 61, 63, 64, 64, 68, 71, 72, "…", 1076, 1081, 1093, 1129, 1145], "ζ = 1": [-10, -4, 24, 36, 42, 49, 50, 51, 57, 59, 59, 61, 69, 72, 76, 81, "…", 1077, 1081, 1085, 1107, 1153]}, "(0, 0, ζ)": {"ζ = 0": [0, 0, 0, 31, 37, 42, 43, 45, 52, 54, 61, 64, 65, 70, 72, 76, 76, "…", 1081, 1083, 1085, 1107, 1147], "ζ = 1/2*": [9, 13, 22, 22, 42, 44, 49, 51, 52, 57, 58, 61, 69, 71, 74, "…", 1080, 1081, 1085, 1107, 1150], "ζ = 1": [-10, -4, 24, 36, 42, 49, 50, 51, 57, 59, 59, 61, 69, 72, 76, 81, "…", 1077, 1081, 1085, 1107, 1153]}}, "density_of_states": {"bin_width_cm-1": 100, "percent_of_modes": [15, 21, 15, 17, 3, 6, 3, 0, 7, 6, 6, 1], "percent_imaginary": "<0.1"}, "mean_frequency_cm-1": null, "zero_point_energy_meV_per_atom": null, "vibrational_entropy_J_per_K_mol_atoms": null, "isochoric_heat_capacity_J_per_K_mol_atoms": null}, "ground_state": {"method": "r²SCAN", "program": "our DFT code", "energy_above_hull_meV_per_atom": 22, "magnetic_order_without_4f_moments": "none"}, "notes_on_the_results": {"notes": ["The force constants are from frozen waves at 5 distinct wavevectors, on a superlattice that is at least 13 Å across. One more wave was calculated, where the interpolation was imaginary.", "It isn't settled whether any mode is imaginary. The lowest calculated mode is 12i cm⁻¹ at q = (1/3, 0, 1). That mode's stiffness is within the calculation's noise of zero. It has 40% of its kinetic energy on Na, 28% on Mo and 25% on O. Na moves furthest.", "The optical frequencies at Γ are without the shift of the longitudinal modes, which takes none above the highest.", "The sums over the modes don't count as values, since they need every mode to be real, which is in doubt. With every imaginary mode taken as a real one of the same size, the sums over the zone give a mean frequency of 393 cm⁻¹, a zero-point energy of 73.0 meV per atom, and at 298 K an entropy of 22.9 and a heat capacity of 18.3 J/(K·mol of atoms). The lowest gap in the spectrum runs from 415 to 472 cm⁻¹.", "The dispersion's lines are in the reciprocal axes of the conventional cell, and run from Γ up to the wave that doubles the primitive cell. A point with * is interpolated, which is least sure for the lowest branches, and can make a real mode imaginary. At ζ = 0 the longitudinal modes have their shift for that direction. Here the interpolation may well make the lowest modes too soft. Only the lowest and the highest modes are listed, and … stands for the rest."]}, "run_times": {"this_property": ["Our DFT code, r²SCAN single point, 223 runs: from 13 s (52 atoms, 24 k-points) to 5.1 min (104 atoms, 12 k-points) on 16 vCPUs, summing to 5.0 h.", "Our DFT code, r²SCAN DFPT permittivity and Born charges with their ground state (52 atoms, 16 k-points): 11 min on 16 vCPUs (Intel Xeon).", "phonopy, phonon spectrum and thermal properties from given force constants (52 atoms): 21 s on 4 vCPUs (AMD EPYC).", "phonopy, phonon density of states from given force constants (52 atoms): 7 s on 4 vCPUs (AMD EPYC).", "phonopy, phonon dispersion from given force constants (52 atoms): 3 s on 4 vCPUs (AMD EPYC).", "Together these used 83 vCPU-hours."]}}